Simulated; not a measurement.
{"formula": "Na3RuO5", "space_group": "P3_121", "property": "electric field gradients and quadrupole couplings", "method": {"name": "r²SCAN", "program": "dft", "known_error": "In our tests on 74 crystals, none a known magnet or with a U, 83 quadrupole couplings lay typically 10% from the measured ones, but small ones can be far off, and in four salts with nearly degenerate d orbitals Fe's Mössbauer splittings were mostly 1.6 to 3 times too large."}, "notes": ["The gradients are for atoms at rest. Vzz is the tensor's principal value of largest size. A coupling is the size of eQVzz/h, for the isotope's tabulated quadrupole moment Q (Stone, IAEA, INDC(NDS)-0833, 2021). A site's number counts its element's sites in the structure's order.", "The gradients are those of the magnetic state, whose order, uneven filling of the orbitals or slight distortion can give a site a gradient or an asymmetry that the structure's symmetry forbids. Where it makes a site's atoms differ, the largest is given. An NQR line leaves out the hyperfine field of that order, which would split it.", "The remaining notes are on the crystal's structure and ground state.", "r²SCAN can choose the wrong magnetic order, or give one to a crystal that really has none."], "caution": "Some of these results are doubtful; see the notes after them.", "structure": {"cell": {"a": 5.485, "c": 13.36}, "sites": [["Na", "3a", 0.2701, 0, "1/3"], ["Na", "6c", 0.095, 0.3842, 0.919], ["Ru", "3b", 0.3913, 0, "5/6"], ["O", "3b", 0.7092, 0, "5/6"], ["O", "6c", 0.1665, 0.8373, 0.9408], ["O", "6c", 0.1683, 0.6622, 0.7693]], "relaxed_in": "r²SCAN", "starting_structure": "a guess, made by putting other elements into another crystal's structure, and relaxing or resizing it with learned potentials"}, "values": {"sites": {"Na1": {"Vzz_1e21_V_per_m2": 1.8, "asymmetry": 0.08, "Vzz_axis": "at 76° to its shortest bond (to O)", "isotope": "23Na", "quadrupole_coupling_size_MHz": 4.52, "highest_NQR_line_MHz": 2.26}, "Na2": {"Vzz_1e21_V_per_m2": -0.87, "asymmetry": 0.66, "Vzz_axis": "at 16° to its shortest bond (to O)", "isotope": "23Na", "quadrupole_coupling_size_MHz": 2.18, "highest_NQR_line_MHz": 1.17}, "Ru": {"Vzz_1e21_V_per_m2": 25.5, "asymmetry": 0.72, "isotope": "101Ru", "quadrupole_coupling_size_MHz": 284, "highest_NQR_line_MHz": 78.6}, "O1": {"Vzz_1e21_V_per_m2": 7.64, "asymmetry": 0.21, "isotope": "17O", "quadrupole_coupling_size_MHz": 4.73, "highest_NQR_line_MHz": 1.41}, "O2": {"Vzz_1e21_V_per_m2": -13.1, "asymmetry": 0.93, "isotope": "17O", "quadrupole_coupling_size_MHz": 8.09, "highest_NQR_line_MHz": 2.16}, "O3": {"Vzz_1e21_V_per_m2": 9.19, "asymmetry": 0.7, "isotope": "17O", "quadrupole_coupling_size_MHz": 5.69, "highest_NQR_line_MHz": 1.58}}}, "ground_state": {"method": "r²SCAN", "program": "dft", "energy_above_hull_meV_per_atom": 20, "magnetic_order": "antiferromagnetic"}, "notes_on_the_results": {"notes": ["Where the asymmetry is near 1, Vzz's sign and axis say little.", "The remaining notes are on the crystal's structure and ground state.", "Without a U, the gap in r²SCAN of a compound with moments on an open d shell can be several times too narrow.", "The ground state leaves out spin–orbit coupling, which is strong on Ru, and can change or remove the moments, and with them the order and any gap."]}, "run_times": {"this_property": ["r²SCAN single point with electric field gradients (54 atoms, 98 k-points, spin-polarised): 1.9 min on 16 vCPUs (Intel Xeon)."]}}